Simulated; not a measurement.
{"series": "Ions by the loss of Cl from WF₅₋ₙClₙ, in the gas", "what_changes": "the number of F ligands that Cl replaces, n", "about": "These values are gathered from the members' own records, and the series may have further members that aren't given here. A pair of members is compared in the methods that have both. The methods disagree on it if two put it in opposite orders, each by more than any stated margin, and it's otherwise too close to tell if one is within that margin. Signs are counted likewise. A percentage is null where the mean size is within the margin. Agreement between methods doesn't show that they're right.", "quantities": [{"quantity": "the threshold at 0 K of dissociative attachment, with the electron on what is lost, in eV", "methods_and_checks": ["A threshold is the least energy that an electron has to bring for the parts at rest, with no barrier or resonance calculated, and a negative one means that the step gives out energy. Single points in PySCF, in a triple-zeta basis with diffuse functions (quadruple zeta for CCSD(T)), on ωB97X-D3(BJ) structures, with a shared spin–orbit shift and, unless the value is vertical, zero-point energy. A member may never have been made. Each ion has the lowest form that any start reached. Other isomers weren't searched for, and may lie lower. Thresholds of attachment aren't checked against measurements."], "members": [{"member": "e⁻ + WF4Cl → WF4 + Cl⁻", "ωB97M-V": -0.42, "PBE0-D3(BJ)": -0.13, "r²SCAN-D4": -0.08, "B2GP-PLYP-D3(BJ)": -0.25, "CCSD(T)": -0.4}, {"member": "e⁻ + WF3Cl2 → WF3Cl + Cl⁻", "note": "The triplet of WF3Cl lies too close to its singlet to be sure of its spin.", "ωB97M-V": -0.28, "PBE0-D3(BJ)": 0.02, "r²SCAN-D4": 0.04, "B2GP-PLYP-D3(BJ)": -0.09, "CCSD(T)": -0.25}, {"member": "e⁻ + WF2Cl3 → WF2Cl2 + Cl⁻", "ωB97M-V": -0.31, "PBE0-D3(BJ)": -0.13, "r²SCAN-D4": 0.04, "B2GP-PLYP-D3(BJ)": -0.08, "CCSD(T)": -0.2}, {"member": "e⁻ + WFCl4 → WFCl3 + Cl⁻", "ωB97M-V": -0.63, "PBE0-D3(BJ)": -0.44, "r²SCAN-D4": -0.3, "B2GP-PLYP-D3(BJ)": -0.36, "CCSD(T)": -0.5}, {"member": "e⁻ + WCl5 → WCl4 + Cl⁻", "ωB97M-V": -0.94, "PBE0-D3(BJ)": -0.74, "r²SCAN-D4": -0.65, "B2GP-PLYP-D3(BJ)": -0.63, "CCSD(T)": -0.79}], "agreement": {"margin": 0.05, "all methods": {"on_each_member's_sign": {"agree": 3, "disagree": 0, "too_close_to_tell": 2}, "on_each_pair's_order": {"agree": 8, "disagree": 0, "too_close_to_tell": 2}}, "PBE0-D3(BJ) against ωB97M-V": {"on_each_member's_sign": {"agree": 4, "disagree": 0, "too_close_to_tell": 1}, "on_each_pair's_order": {"agree": 8, "disagree": 0, "too_close_to_tell": 2}, "mean_difference": 0.232, "mean_absolute_difference_as_percent_of_the_mean_size": 45.0, "mean_absolute_difference_in_changes_between_members_as_percent_of_their_mean_size": 20.7}, "r²SCAN-D4 against ωB97M-V": {"on_each_member's_sign": {"agree": 3, "disagree": 0, "too_close_to_tell": 2}, "on_each_pair's_order": {"agree": 9, "disagree": 0, "too_close_to_tell": 1}, "mean_difference": 0.326, "mean_absolute_difference_as_percent_of_the_mean_size": 63.2, "mean_absolute_difference_in_changes_between_members_as_percent_of_their_mean_size": 8.5}, "B2GP-PLYP-D3(BJ) against ωB97M-V": {"on_each_member's_sign": {"agree": 5, "disagree": 0}, "on_each_pair's_order": {"agree": 9, "disagree": 0, "too_close_to_tell": 1}, "mean_difference": 0.234, "mean_absolute_difference_as_percent_of_the_mean_size": 45.3, "mean_absolute_difference_in_changes_between_members_as_percent_of_their_mean_size": 22.0}, "CCSD(T) against ωB97M-V": {"on_each_member's_sign": {"agree": 5, "disagree": 0}, "on_each_pair's_order": {"agree": 9, "disagree": 0, "too_close_to_tell": 1}, "mean_difference": 0.088, "mean_absolute_difference_as_percent_of_the_mean_size": 17.1, "mean_absolute_difference_in_changes_between_members_as_percent_of_their_mean_size": 22.0}}}, {"quantity": "the threshold at 0 K of dissociative ionisation, in eV", "methods_and_checks": ["A threshold is the least energy that an electron has to bring for the parts at rest, with no barrier or resonance calculated, and a negative one means that the step gives out energy. Single points in PySCF, in a triple-zeta basis with diffuse functions (quadruple zeta for CCSD(T)), on ωB97X-D3(BJ) structures, with a shared spin–orbit shift and, unless the value is vertical, zero-point energy. A member may never have been made. Each ion has the lowest form that any start reached. Other isomers weren't searched for, and may lie lower. The check that follows covers only the members that are marked as within it. On 16 measured thresholds of dissociative ionisation (of halomethanes, three hydrides and three carbonyls), ωB97M-V is off by a mean of 0.25 eV (2.1%), which passes the limit of 3% that was set beforehand, as do its trends."], "members": [{"member": "e⁻ + WF4Cl → WF4⁺ + Cl + 2 e⁻", "ωB97M-V": 12.23, "PBE0-D3(BJ)": 12.2, "r²SCAN-D4": 12.19, "B2GP-PLYP-D3(BJ)": 12.22, "CCSD(T)": 12.22}, {"member": "e⁻ + WF3Cl2 → WF3Cl⁺ + Cl + 2 e⁻", "ωB97M-V": 11.94, "PBE0-D3(BJ)": 11.9, "r²SCAN-D4": 11.92, "B2GP-PLYP-D3(BJ)": 11.92, "CCSD(T)": 11.92}, {"member": "e⁻ + WF2Cl3 → WF2Cl2⁺ + Cl + 2 e⁻", "ωB97M-V": 11.58, "PBE0-D3(BJ)": 11.56, "r²SCAN-D4": 11.6, "B2GP-PLYP-D3(BJ)": 11.54, "CCSD(T)": 11.55}, {"member": "e⁻ + WFCl4 → WFCl3⁺ + Cl + 2 e⁻", "ωB97M-V": 11.27, "PBE0-D3(BJ)": 11.25, "r²SCAN-D4": 11.28, "B2GP-PLYP-D3(BJ)": 11.23, "CCSD(T)": 11.23}, {"member": "e⁻ + WCl5 → WCl4⁺ + Cl + 2 e⁻", "ωB97M-V": 10.9, "PBE0-D3(BJ)": 10.88, "r²SCAN-D4": 10.88, "B2GP-PLYP-D3(BJ)": 10.85, "CCSD(T)": 10.86}], "agreement": {"margin": 0.05, "all methods": {"on_each_member's_sign": {"agree": 5, "disagree": 0}, "on_each_pair's_order": {"agree": 10, "disagree": 0}}, "PBE0-D3(BJ) against ωB97M-V": {"on_each_member's_sign": {"agree": 5, "disagree": 0}, "on_each_pair's_order": {"agree": 10, "disagree": 0}, "mean_difference": -0.026, "mean_absolute_difference_as_percent_of_the_mean_size": 0.2, "mean_absolute_difference_in_changes_between_members_as_percent_of_their_mean_size": 1.5}, "r²SCAN-D4 against ωB97M-V": {"on_each_member's_sign": {"agree": 5, "disagree": 0}, "on_each_pair's_order": {"agree": 10, "disagree": 0}, "mean_difference": -0.01, "mean_absolute_difference_as_percent_of_the_mean_size": 0.2, "mean_absolute_difference_in_changes_between_members_as_percent_of_their_mean_size": 4.5}, "B2GP-PLYP-D3(BJ) against ωB97M-V": {"on_each_member's_sign": {"agree": 5, "disagree": 0}, "on_each_pair's_order": {"agree": 10, "disagree": 0}, "mean_difference": -0.032, "mean_absolute_difference_as_percent_of_the_mean_size": 0.3, "mean_absolute_difference_in_changes_between_members_as_percent_of_their_mean_size": 3.0}, "CCSD(T) against ωB97M-V": {"on_each_member's_sign": {"agree": 5, "disagree": 0}, "on_each_pair's_order": {"agree": 10, "disagree": 0}, "mean_difference": -0.028, "mean_absolute_difference_as_percent_of_the_mean_size": 0.2, "mean_absolute_difference_in_changes_between_members_as_percent_of_their_mean_size": 2.4}}}, {"quantity": "the threshold at 0 K of dissociative attachment, with the electron on what remains, in eV", "methods_and_checks": ["A threshold is the least energy that an electron has to bring for the parts at rest, with no barrier or resonance calculated, and a negative one means that the step gives out energy. Single points in PySCF, in a triple-zeta basis with diffuse functions (quadruple zeta for CCSD(T)), on ωB97X-D3(BJ) structures, with a shared spin–orbit shift and, unless the value is vertical, zero-point energy. A member may never have been made. Each ion has the lowest form that any start reached. Other isomers weren't searched for, and may lie lower. Thresholds of attachment aren't checked against measurements."], "members": [{"member": "e⁻ + WF4Cl → WF4⁻ + Cl", "ωB97M-V": 1.13, "PBE0-D3(BJ)": 1.4, "r²SCAN-D4": 1.58, "B2GP-PLYP-D3(BJ)": 1.27, "CCSD(T)": 1.07}, {"member": "e⁻ + WF3Cl2 → WF3Cl⁻ + Cl", "ωB97M-V": 0.93, "PBE0-D3(BJ)": 1.26, "r²SCAN-D4": 1.48, "B2GP-PLYP-D3(BJ)": 1.1, "CCSD(T)": 0.88}, {"member": "e⁻ + WF2Cl3 → WF2Cl2⁻ + Cl", "ωB97M-V": 0.66, "PBE0-D3(BJ)": 1.04, "r²SCAN-D4": 1.27, "B2GP-PLYP-D3(BJ)": 0.9, "CCSD(T)": 0.66}, {"member": "e⁻ + WFCl4 → WFCl3⁻ + Cl", "ωB97M-V": 0.65, "PBE0-D3(BJ)": 0.89, "r²SCAN-D4": 1.18, "B2GP-PLYP-D3(BJ)": 0.98, "CCSD(T)": 0.68}, {"member": "e⁻ + WCl5 → WCl4⁻ + Cl", "note": "CCSD(T) is unsure, since its triples move it by 0.61 eV for this value.", "ωB97M-V": 0.35, "PBE0-D3(BJ)": 0.66, "r²SCAN-D4": 0.96, "B2GP-PLYP-D3(BJ)": 0.78, "CCSD(T)": 0.47}], "agreement": {"margin": 0.05, "all methods": {"on_each_member's_sign": {"agree": 5, "disagree": 0}, "on_each_pair's_order": {"agree": 9, "disagree": 1}}, "PBE0-D3(BJ) against ωB97M-V": {"on_each_member's_sign": {"agree": 5, "disagree": 0}, "on_each_pair's_order": {"agree": 9, "disagree": 0, "too_close_to_tell": 1}, "mean_difference": 0.306, "mean_absolute_difference_as_percent_of_the_mean_size": 41.1, "mean_absolute_difference_in_changes_between_members_as_percent_of_their_mean_size": 18.5}, "r²SCAN-D4 against ωB97M-V": {"on_each_member's_sign": {"agree": 5, "disagree": 0}, "on_each_pair's_order": {"agree": 9, "disagree": 0, "too_close_to_tell": 1}, "mean_difference": 0.55, "mean_absolute_difference_as_percent_of_the_mean_size": 73.9, "mean_absolute_difference_in_changes_between_members_as_percent_of_their_mean_size": 21.7}, "B2GP-PLYP-D3(BJ) against ωB97M-V": {"on_each_member's_sign": {"agree": 5, "disagree": 0}, "on_each_pair's_order": {"agree": 9, "disagree": 0, "too_close_to_tell": 1}, "mean_difference": 0.262, "mean_absolute_difference_as_percent_of_the_mean_size": 35.2, "mean_absolute_difference_in_changes_between_members_as_percent_of_their_mean_size": 40.2}, "CCSD(T) against ωB97M-V": {"on_each_member's_sign": {"agree": 5, "disagree": 0}, "on_each_pair's_order": {"agree": 9, "disagree": 0, "too_close_to_tell": 1}, "mean_difference": 0.008, "mean_absolute_difference_as_percent_of_the_mean_size": 7.0, "mean_absolute_difference_in_changes_between_members_as_percent_of_their_mean_size": 23.9}}}]}